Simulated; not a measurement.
{"formula": "Bi", "space_group": "Pmmn", "property": "optical response and colour of a metal", "method": {"name": "r²SCAN+rVV10", "program": "dft", "known_error": "In our tests on 21 metals, its reflectance near 633 nm missed the measured one by 4 percentage points in the median, but by 19 to 28 in copper, TiN and AuAl₂, and in an earlier test by 38 in VN."}, "notes": ["The spectrum is that of independent particles, without local fields or spin–orbit coupling. The free electrons' damping isn't calculated, but taken as 0.1 eV. The transitions between bands are smeared by 0.1 eV, and their lifetimes, which would smooth peaks and dips, are left out.", "A reflectance is a flat surface's at normal incidence, and the colour is that of its mirror reflection in daylight. They and ε are means over polarisations. The film is free-standing and has that mean ε, and the sunlight is AM1.5G. The sphere is far smaller than the wavelength, and a value for a range is a mean over photon energy.", "The lowest plasmon is taken as the first energy at which ε₁ rises through zero with an ε₂ under 2, or under 5 if that zero is sharp. The strongest peak of energy loss can lie far higher. Over 8 eV ε₁ often grazes zero, so the plasmon can be many eV wide, and another zero could have counted. Its energy hasn't been tested against measurement."], "caution": "The crystal's structure or ground state is in some doubt; see the notes after the results.", "structure": {"origin_choice": 2, "cell": {"a": 4.545, "b": 19.316, "c": 4.748}, "sites": [["Bi", "2a", 0.25, 0.25, 0.1598], ["Bi", "2b", 0.25, 0.75, 0.2783], ["Bi", "4e", 0.25, 0.0828, 0.2016], ["Bi", "4e", 0.25, 0.5854, 0.3653]], "relaxed_in": "r²SCAN+rVV10", "starting_structure": "a calculated one from the Alexandria database"}, "values": {"unscreened_plasma_energy_of_free_electrons_eV": 4.72, "least_unscreened_plasma_energy_over_polarisations_eV": 1.78, "polarisation_of_plasmon_and_onset": "along b", "lowest_plasmon_eV": 13.57, "interband_onset_eV": null, "reflectance_percent": {"450 nm": 86, "550 nm": 86, "633 nm": 85, "650 nm": 85}, "permittivity_at_633_nm": {"ε1": -35, "ε2": 30}, "interband_ε2": {"0.5 eV": 107, "0.75 eV": 73, "1 eV": 64, "1.25 eV": 62, "1.5 eV": 55, "2 eV": 27, "3 eV": 5.3, "5 eV": 2.3}, "plasmonic_quality_−ε1/ε2_at_633_nm": 1.2, "colour_CIELAB": {"L*": 94, "a*": -1, "b*": 0, "C*": 1}, "sunlight_absorbed_by_an_opaque_piece_percent": 17, "daylight_through_a_10_nm_film_percent": 14, "width_of_hyperbolic_range_eV": 0.08, "absorption_of_a_small_sphere_in_water_um2_per_um3": {"400 to 700 nm": 5.8, "700 to 1350 nm": 1.3}, "mean_interband_ε2_from_800_to_2500_nm": 69}, "ground_state": {"method": "r²SCAN+rVV10", "program": "dft", "energy_above_hull_meV_per_atom": 36, "magnetic_order": "none"}, "notes_on_the_results": {"notes": ["The free electrons' plasma energy is 4.72 eV (2.4 along a, 7.6 along b and 1.8 along c). The plasmon is given for light polarised along b, where the crystal conducts best. That polarisation's ε₁ first rises through zero at 5.79 eV, but with an ε₂ of 3.1 that is too damped to count as a plasmon. With such a loss a zero counts only if its width is under a fifth of its energy, and this one's width is 2.54 eV. The lowest zero that is sharp, or has little loss, is the plasmon at 13.57 eV.", "Up to 8 eV, the mean ε₂ of the transitions between bands has a local peak of 4.5 at 6.3 eV. For light polarised along b, the ε₂ of the transitions between bands is already over 1 at 0.3 eV, the lowest energy that is looked at, so no onset is given. A clear window, in which it stays under 1 just above the plasmon, is looked for only where the plasmon lies under 5 eV.", "At 633 nm, by axis, ε is −39 + 32i along a, −31 + 6.7i along b and −36 + 50i along c. Depending on the polarisation, it reflects 83% along a, 93% along b and 79% along c, a contrast of 13 points by the unrounded values.", "Between 0.5 and 5 eV, a small sphere of it in water absorbs with its most prominent peak at 4.56 eV, where its cross-section for each volume is 204 μm² per μm³ and ε is −4.0 + 2.2i for the polarisation that absorbs most. The sphere's plasmon needs ε₁ near −3.5 and a small ε₂.", "From 0.68 eV to 0.76 eV the crystal is hyperbolic: ε₁ is negative for one polarisation and positive for another, and in both larger in size than ε₂. The loss matters least at 0.72 eV, where ε is 28 + 116i along a, −213 + 81i along b and 50 + 49i along c. Its lower end is set by the positive ε₁, and just beyond it ε is 49 + 49i along c. Its upper end is set by the positive ε₁, and just beyond it ε is 50 + 50i along c.", "The remaining notes are on the crystal's structure and ground state.", "Another structure of this formula, a measured one (COD 9009658) in space group R-3m, lies 36 meV per atom below the crystal."]}, "run_times": {"this_property": ["r²SCAN+rVV10 single point with independent-particle optics (12 atoms, 160 k-points, 80-point k-mesh for the optics, 203 bands, k·p interpolation between the k-points): 72 s on 16 vCPUs (AMD EPYC)."]}}